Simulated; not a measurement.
{"formula": "ScNiPdSn", "space_group": "F-43m", "property": "Bader charges", "method": {"name": "r²SCAN, with Bader's analysis of the density", "program": "our DFT code", "known_error": "In our tests on over 100 crystals, our DFT code's and VASP's mean charges of an element differed by 0.01 e in the median, and by about 0.3 e at most, in perchlorates, where our DFT code's match a calculation with all the electrons."}, "notes": ["A Bader charge is not an oxidation state: in a salt it's usually smaller, and in an alloy it also counts how the atoms share the space.", "Our own script averages the atoms' charges, and gives any maximum of the density on a bond between two like atoms of a non-metal or metalloid to those atoms.", "Electrons between the atoms, as in an electride, count as an atom's unless the density has a maximum there.", "The values leave out spin–orbit coupling."], "values": {"mean_charges_e": {"Sc": 1.57, "Ni": -0.59, "Pd": -1.0, "Sn": 0.02}, "mean_basin_volumes_Å3": {"Sc": 10.4, "Ni": 15.7, "Pd": 19.6, "Sn": 19.6}}, "structure": {"cell": {"a": 6.392}, "sites": [["Sc", "4a", 0, 0, 0], ["Ni", "4c", 0.25, 0.25, 0.25], ["Pd", "4d", 0.75, 0.75, 0.75], ["Sn", "4b", 0.5, 0.5, 0.5]], "relaxed_in": "r²SCAN", "starting_structure": "a calculated one from the Open Quantum Materials Database"}, "ground_state": {"method": "r²SCAN", "program": "our DFT code", "energy_above_hull_meV_per_atom": 35, "magnetic_order": "none"}, "run_times": {"this_property": ["Our DFT code, r²SCAN single point with Bader charges (4 atoms, 15×15×15 k-mesh): 15 s on 4 vCPUs (AMD EPYC)."]}}